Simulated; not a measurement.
{"formula": "CaO2", "space_group": "Immm", "property": "elastic stiffness", "method": {"name": "r²SCAN, from the stresses under strains of about 1% with the atoms relaxed, at 0 K", "program": "dft", "known_error": "In our tests of r²SCAN on semiconductors and insulators without moments, the bulk modulus was typically 6% from the measured one (167 crystals), and the shear modulus 4%, mostly too high (57)."}, "notes": ["The constants are the independent ones, in Voigt's notation, with x along a and y in the plane of a and b.", "The first three moduli are a polycrystal's, as Hill's means of Reuss's and Voigt's bounds, and they give the sound speeds and the Debye temperature. The hydrostatic bulk modulus is a single crystal's, in the limit of zero pressure. The minimum conductivity is Cahill's estimate of what vibrations alone would carry in the same solid fully disordered, at high temperature, and isn't the crystal's.", "An elastically stable crystal can still have unstable vibrations.", "The remaining notes are on the crystal's structure and ground state.", "The gap in r²SCAN is typically 20 to 30% too narrow, by our tests."], "caution": "Some of these results are doubtful; see the notes after them.", "structure": {"cell": {"a": 3.995, "b": 4.177, "c": 4.564}, "sites": [["Ca", "2a", 0, 0, 0], ["O", "4h", 0, 0.1785, 0.5]], "relaxed_in": "r²SCAN", "starting_structure": "a calculated one from the Alexandria database"}, "values": {"bulk_modulus_GPa": 102, "shear_modulus_GPa": 42.1, "young_modulus_GPa": 111, "poisson_ratio": 0.32, "elastically_stable": true, "elastic_constants_GPa": {"C11": 165, "C12": 80.5, "C13": 68.5, "C22": 157, "C23": 30.3, "C33": 245, "C44": 37.6, "C55": 73.6, "C66": 13.7}, "density_g_per_cm3": 3.14, "hydrostatic_bulk_modulus_GPa": 101, "bulk_modulus_bounds_GPa": [101, 103], "shear_modulus_bounds_GPa": [33.3, 50.9], "universal_anisotropy_index": 2.7, "bulk_over_shear_modulus": 2.42, "young_moduli_along_x_y_z_GPa": [112, 118, 217], "linear_compressibilities_along_x_y_z_per_TPa": [2.75, 4.42, 2.77], "longitudinal_sound_speed_km_per_s": 7.09, "transverse_sound_speed_km_per_s": 3.66, "mean_sound_speed_km_per_s": 4.1, "debye_temperature_K": 523, "minimum_lattice_thermal_conductivity_W_per_m_K": 1.5}, "measured": ["Measured on CaO2 (I4/mmm): density 3.23 g/cm³."], "ground_state": {"method": "r²SCAN", "program": "dft", "energy_above_hull_meV_per_atom": 21, "magnetic_order": "none"}, "notes_on_the_results": {"notes": ["The crystal is so anisotropic that its polycrystal's shear modulus, and what follows from that, is only a rough guide.", "The remaining notes are on the crystal's structure and ground state.", "The crystal lies 21 meV per atom above another structure of this formula, one from OQMD in space group C2/c."]}, "run_times": {"this_property": ["r²SCAN relaxation in a fixed cell for the elastic constants, 6 runs (3 atoms, 500 k-points): from 8 s (3 steps) to 11 s (4 steps) on 4 vCPUs (AMD EPYC), summing to 53 s."]}}